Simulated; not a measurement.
{"formula": "Sc6GaAs2S3", "space_group": "C2/m", "property": "relaxed structure and formation energy", "method": {"name": "r²SCAN", "program": "dft", "known_error": "On compounds other than oxides and halides in our tests, it missed measured formation enthalpies by 0.06 eV per atom and volumes by 1.6% on average. Its competing phases and elements may have used any of our builds. Put on one zero, their energies agreed within 0.13 meV per atom in nine of ten, but about one magnetic run in fifty ended in another state."}, "notes": ["A learned potential took the relaxation's first steps, and DFT finished it. No distortion of lower symmetry was looked for, except any that an order of spins or orbitals brings, so the crystal may be unstable against one.", "The hull is built from a list of measured and predicted phases of these elements, in the same method. Most of those were relaxed by a learned potential and then loosely by DFT, which in a few left the potential's cell as it was.", "In our tests the cohesive energies of 22 transition metals missed by 0.4 eV per atom on average, and a compound carries its elements' errors in proportion.", "The states at the Fermi level are averaged over about 0.1 eV.", "A label such as Sc1 counts that element's sites, in the structure's order.", "Our list of phases has no other structure of this formula, so none was compared."], "structure": {"cell": {"a": 16.587, "b": 3.739, "c": 7.666, "beta": 103.7}, "sites": [["Sc", "4i", 0.1659, 0, 0.0809], ["Sc", "4i", 0.1681, 0, 0.5828], ["Sc", "4i", 0.4984, 0, 0.2546], ["Ga", "2a", 0, 0, 0], ["As", "4i", 0.3339, 0, 0.667], ["S", "2c", 0, 0, 0.5], ["S", "4i", 0.3314, 0, 0.1683]], "relaxed_in": "r²SCAN", "before_relaxation": {"source": "a calculated one from the Alexandria database", "space_group": "C2/m", "cell": {"a": 16.606, "b": 3.747, "c": 7.678, "beta": 103.88}, "sites": [["Sc", "4i", 0.1674, 0, 0.0799], ["Sc", "4i", 0.168, 0, 0.5833], ["Sc", "4i", 0.4976, 0, 0.2573], ["Ga", "2a", 0, 0, 0], ["As", "4i", 0.3344, 0, 0.6683], ["S", "2c", 0, 0, 0.5], ["S", "4i", 0.3315, 0, 0.1685]]}}, "values": {"formation_energy_eV_per_atom": -1.684, "energy_above_hull_meV_per_atom": 43, "cohesive_energy_eV_per_atom": 5.15, "band_gap_eV": 0.0, "states_at_fermi_level_per_eV_per_atom": 0.28, "unenhanced_sommerfeld_coefficient_mJ_per_K2_per_mol_of_atoms": 0.66, "density_g_per_cm3": 4.21, "volume_Å3_per_atom": 19.25, "magnetic_order": "none", "dimensions_of_bonding": 3, "is_polar": false, "nearest_neighbours_Å": {"Sc–S": 2.65, "Sc–As": 2.67, "Sc–Ga": 2.67}, "neighbours": {"Sc1": "3 S (1 at 2.67 and 2 at 2.68 Å), 1 Ga at 2.67 Å and 2 As at 2.69 Å", "Sc2": "3 S (2 at 2.67 and 1 at 2.71 Å) and 3 As at 2.67 Å [ScS₃As₃ octahedron]", "Sc3": "3 S (2 at 2.65 and 1 at 2.69 Å), 1 As at 2.70 Å and 2 Ga at 2.71 Å [ScS₃As, with angles of 90, 91 and 179°]", "Ga": "6 Sc (2 at 2.67 and 4 at 2.71 Å) [octahedron]", "As": "6 Sc (3 at 2.67, 2 at 2.69 and 1 at 2.70 Å)", "S1 and S2": "6 Sc at 2.65 to 2.71 Å"}, "shortest_distances_of_other_pairs_Å": {"Sc–Sc": 3.74, "Ga–Ga": 3.74}, "lowest_mixture_of_other_formulas": [{"formula": "Sc3As2S", "space_group": "Immm", "share_of_atoms": 0.5, "formation_energy_eV_per_atom": -1.797, "structure_is_from": "OQMD"}, {"formula": "Sc2GaS", "space_group": "Cmcm", "share_of_atoms": 0.333, "formation_energy_eV_per_atom": -1.424, "structure_is_from": "Alexandria"}, {"formula": "ScS", "space_group": "P6_3/mmc", "share_of_atoms": 0.167, "formation_energy_eV_per_atom": -2.123, "structure_is_by_analogy": true}], "energy_above_that_mixture_meV_per_atom": 43}, "notes_on_the_results": {"notes": ["Through its 2 As and 3 S, Sc1 shares edges with 8 Sc, and corners with 9 Sc (Sc–S/As–Sc 89 to 180°). Through its 3 As and 3 S, Sc2 shares edges with 12 Sc, and corners with 6 Sc (Sc–S/As–Sc 179 to 180°). Through its 1 As and 3 S, Sc3 shares edges with 5 Sc, and corners with 10 Sc (Sc–S/As–Sc 89 to 180°). That count leaves out Ga.", "The formation energy is relative to hcp Sc (ferromagnetic in r²SCAN, unlike the real metal; the moments lower that metal by about 40 meV per Sc atom), α-Ga, black As (not its usual form) and orthorhombic S₈.", "No lower state came from starting with parallel spins."]}, "run_times": {"relaxation_and_ground_state": ["The learned potential PET-MAD, first guess at the structure, which DFT may not use (12 atoms): 11 s on 4 vCPUs (AMD EPYC).", "r²SCAN single point, 2 runs (12 atoms): 14 s (36 k-points, spin-polarised) and 15 s (160 k-points, light settings) on 4 vCPUs (AMD EPYC).", "r²SCAN single point, 3 runs (12 atoms): from 11 s (160 k-points, spin-polarised, light settings) to 14 s (450 k-points) on 16 vCPUs (AMD EPYC), summing to 36 s.", "r²SCAN relaxation, 2 runs (12 atoms): 18 s (200 k-points, 5 steps) and 25 s (450 k-points, 4 steps) on 16 vCPUs (AMD EPYC).", "r²SCAN single point with band energies (12 atoms, 225 k-points, bands at 282 k-points): 16 s on 16 vCPUs (AMD EPYC).", "Together these used 28 vCPU-minutes."]}}